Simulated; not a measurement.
{"formula": "CdGeI4", "space_group": "C2/m", "property": "orbital make-up of the electronic states", "method": {"name": "r²SCAN+rVV10, with Löwdin's projections of the states", "program": "our DFT code", "known_error": "In our tests on 61 crystals, our DFT code and VASP agreed within 0.05 eV on a centre and 1 point on a share nine times in ten, but another choice of orbitals often changes a share by 10 to 60% of itself, and typically moves a centre by 0.1 eV, or by 0.3 for an early metal's d and 0.7 for a metal's p."}, "notes": ["Our DFT code projects the states on free atoms' orbitals, made orthogonal by Löwdin's method, and our own script averages over energy, so counts and shares are approximate.", "A shell's centre is the mean energy of the middle 80% of its filled states, over all its element's atoms, and its marks are the means around their 10% and 90% points. Its count includes its share of the bonds, so a formally empty shell has one too.", "In our tests against measurement (in arXiv:1505.05245 and arXiv:2007.11150), r²SCAN put the d states of Zn and Cd 1.6 to 3.2 eV too high.", "Energies are from the valence-band top, and states are counted down to −17 eV. A shell may have gaps between its marks, so its centre is a mean and needn't be a level. Weight in a distant band can pull a mark far out, and the centre too.", "The shares of the highest filled and the lowest empty state are means over any states that are degenerate with them. Those within 0.3 eV can differ, since a flatter band nearby can outweigh that state.", "These states are calculated without spin–orbit coupling, which would split I 5p.", "The remaining notes are on the crystal's structure and ground state.", "The gap of a halide in r²SCAN+rVV10 is typically 25 to 35% too narrow, by our tests."], "caution": "Some of these results are doubtful; see the notes after them.", "values": {"filled_shells": {"Cd 4d": {"electrons_per_atom": 10.0, "centre_eV": -8.24, "lower_mark_eV": -8.3, "upper_mark_eV": -8.2}, "Ge 4s": {"electrons_per_atom": 2.0, "centre_eV": -6.42, "lower_mark_eV": -9.5, "upper_mark_eV": -0.3}, "Ge 4p": {"electrons_per_atom": 1.9, "centre_eV": null, "lower_mark_eV": null, "upper_mark_eV": -1.9}, "I 5p": {"electrons_per_atom": 5.3, "centre_eV": -1.99, "lower_mark_eV": -4.0, "upper_mark_eV": -0.7}}, "shares_within_0.3_eV_of_the_valence_band_top_percent": {"I 5p": 78, "Ge 4s": 19, "Ge 4p": 1, "the rest": 1}, "shares_within_0.3_eV_of_the_conduction_band_bottom_percent": {"I 5p": 30, "Ge 4p": 9, "the rest": 61}, "shares_of_the_highest_filled_state_percent": {"I 5p": 78, "Ge 4s": 20, "the rest": 1}, "shares_of_the_lowest_empty_state_percent": {"I 5p": 29, "Ge 4p": 3, "the rest": 67}}, "structure": {"cell": {"a": 15.664, "b": 4.237, "c": 7.322, "beta": 118.11}, "sites": [["Cd", "2a", 0, 0, 0], ["Ge", "2d", 0, 0.5, 0.5], ["I", "4i", 0.1263, 0, 0.7932], ["I", "4i", 0.3745, 0, 0.7083]], "relaxed_in": "r²SCAN+rVV10", "starting_structure": "a calculated one, made by putting other elements into a structure from the Materials Project or the Crystallography Open Database and relaxing it with the learned potential PET-OMat"}, "ground_state": {"method": "r²SCAN+rVV10", "program": "our DFT code", "energy_above_hull_meV_per_atom": 5, "magnetic_order": "none"}, "notes_on_the_results": {"notes": ["Part of Ge 4p lies far down, among the s bands, which pull its lower mark down to −11.4 eV, and can pull its centre too, which comes out at −3.75 eV, so neither is given as a value.", "The rest of the states lies in shells that aren't named, such as most elements' outer s, or in no orbital, as between the atoms. At the conduction-band bottom it is so large that the named shells are a poor description. Most metals' empty p shells aren't projected on, so their neighbours' counts and shares take in part of that weight."]}, "run_times": {"this_property": ["Our DFT code, r²SCAN+rVV10 single point with density of states (6 atoms, 144 k-points, 1,764-point k-mesh for the density of states): 64 s on 16 vCPUs (Intel Xeon)."]}}